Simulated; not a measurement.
{"film": "amorphous Ga–Zn oxide (Ga:Zn = 5:1)", "defect": "an oxygen vacancy", "method": "Plane-wave PAW DFT in VASP 6.6.1, with the potentials In_d, Ga_d_GW, Zn, O and H, at 450 eV, in a periodic amorphous cell of about 72 metal atoms, made self-consistent at the one k-point (¼, ¼, ¼). Each run begins with a rough one in PBEsol, which in a charged cell gives a BRMIX warning, as it starts from neutral atoms. Every run is a single point at a structure that r²SCAN relaxed in our DFT code, in a cell that a learned potential had quenched. A defect's structure is a minimum from a search about one site. It needn't be the lowest there, nor its charge the stable one. The cell has one defect for about 100 O, and a uniform background cancels any charge. Its O are matched to the perfect film's by the least movement, which also names any vacant site, and a distance from the defect is from the nearest of that site and its H. r²SCAN and LAK are meta-GGAs, and HSE06 is a screened hybrid. A quadrupole coupling, as NMR sees it, is C_Q = eQV_zz/h, where V_zz is the largest principal value in size of the electric field gradient at the nucleus, with the atoms at rest and no spin. η is that tensor's asymmetry, from 0 to 1, and near 1 the sign of C_Q means little. Q is 2.85783 for ²H, −25.58 for ¹⁷O, 772 for ¹¹⁵In, 107 for ⁷¹Ga and 122 for ⁶⁷Zn, in mb (Pyykkö, Mol. Phys. 116, 1328, 2018), the last good to 8%. The cores are frozen, so their polarisation is left out. The atoms described are any H, any hydroxyl's O, the nearest metal to any H on metal and, where electrons are trapped, the nearby metal or pair of metals whose spheres gain most s electrons in r²SCAN. Beside an H, those must also match the metals that hold the electrons in our DFT code. If that leaves no O or no metal, the most changed one is added, which is that within 4 Å whose 1s level the defect moves most, up or down. In, Ga and Zn count as bonded to O within 2.65, 2.35 and 2.5 Å, and to H within 2.45, 2.2 and 2.25, and H to O within 1.3.", "film's_making": "The film is modelled by 8 cubic, periodic and stoichiometric cells of 174 atoms, with no surface and no hydrogen of their own. A learned potential cooled each from a melt, at 10 K/ps from 1,900 to 700 K, at no pressure. r²SCAN relaxed the cells to zero pressure, though a cube keeps a shear stress of about 1 GPa, and aged them: it put a vacancy (neutral, and +2) or a proton at each O, or a hydride beside each metal atom, relaxed, undid that and relaxed again, and kept any form that was over 0.04 eV lower with no O–O or metal–metal bond. A wider search can still find lower ones. A sputtered or ALD film isn't made so, and its structure may differ.", "known_errors": "Against PySCF's r²SCAN with all electrons in 11 small molecules, the gradients at In, Ga and Zn were on average 10 to 12% too small with the usual potentials, and 2 to 4% with semicore ones, which free the next s and p shells. With either they were about 4% too small at O, and 3% too large at H. In four cells of amorphous InGaZnO₄, semicore potentials raised In's by 10%, Ga's by 9% and Zn's by 4%. No value here is corrected for that. In five defects' cells with the usual potentials, a cutoff of 600 eV or four k-points moved an element's in r²SCAN by under 1% on average. No larger cell was tried, and no second code has repeated a film.", "lab_check": "Against seven measured couplings of Zn, Ga and O in crystalline oxides and hydroxides, r²SCAN's median miss was 20%, which misses our bar of 15%, LAK's 20% and HSE06's 18%. r²SCAN's were 20 to 26% too small at three Ga, 43% at the one Zn, and up to 17% too large at three O. With semicore potentials, which we tried afterwards, its median miss was 18%. We found none at In or H, or in a film.", "series": "Quadrupole couplings: oxygen vacancies in amorphous Ga–Zn oxide (Ga:Zn = 5:1)", "cell": {"name": "cell 1, site 151", "atoms_with_no_defect": "Ga60 Zn12 O102", "side_Å": 12.77, "film's_density_g/cm³": 5.2}, "charge": "+2", "metals_about_the_vacant_site_in_the_perfect_film": "Ga4", "atoms_within_4_Å_of_the_defect_or_described_below,_by_their_numbers_in_this_cell,_xyz_in_Å": "the vacant site: 0.00 0.00 0.00; O 87: -1.04 1.26 0.87; Ga 25: -0.78 0.46 -1.68; O 111: -1.62 -1.06 -0.89; Ga 29: 2.11 0.13 -0.32; Ga 48: 0.10 0.65 2.10; O 145: 1.12 0.61 -1.81; O 157: -0.03 -1.21 1.97; Ga 16: -1.11 -1.99 0.66; O 150: 1.87 0.77 1.38; O 142: 2.54 -1.65 -0.17; O 105: -1.24 2.21 -1.87; O 168: -0.21 -3.46 -0.06; O 155: -0.98 -0.26 -3.42; Ga 41: -2.64 2.15 1.21; O 162: 1.07 -2.40 -2.50; O 91: 1.68 3.27 0.06; O 159: -3.41 1.54 -0.40; O 98: 3.65 0.94 -0.97; O 113: -2.64 -2.45 1.60; Zn 69: 1.94 2.89 1.96", "about_this_form": ["A wider search in r²SCAN has since found a lower form at this site and charge."], "nuclei": [{"nucleus": "¹⁷O of atom 145", "is": "the most changed O within 4 Å", "neighbours_(and_how_many_O_each_metal_has)": "Ga at 1.85 Å (4 O), Ga at 1.92 Å (4 O), Ga at 1.99 Å (4 O)", "from_the_defect_Å": 2.22, "in_the_perfect_film": "Ga at 1.85 Å (4 O), Ga at 1.93 Å (5 O), Ga at 1.98 Å (5 O)", "moved_from_there_Å": 0.33, "in_the_perfect_film_in_r²SCAN": {"C_Q_MHz": 4.25, "η": 0.98}, "C_Q_MHz": {"r²SCAN": 6.36, "LAK": 6.0, "HSE06": 6.57}, "η": {"r²SCAN": 0.65, "LAK": 0.7, "HSE06": 0.61}}, {"nucleus": "⁷¹Ga of atom 25", "is": "the most changed metal within 4 Å", "neighbours": "O at 1.82, 1.89, 1.91 and 1.92 Å; nearest metal Ga at 3.11 Å", "from_the_defect_Å": 1.91, "in_the_perfect_film": "O at 1.86, 1.90, 1.91, 1.98 and 2.02 Å; nearest metal Ga at 2.93 Å", "moved_from_there_Å": 0.17, "in_the_perfect_film_in_r²SCAN": {"C_Q_MHz": 15.1, "η": 0.62}, "C_Q_MHz": {"r²SCAN": -20.8, "LAK": -20.9, "HSE06": -21.5}, "η": {"r²SCAN": 0.31, "LAK": 0.32, "HSE06": 0.31}}], "other_atoms_within_4_Å": {"columns": "the atom (and its neighbours), its distance from the defect in Å, C_Q in MHz in the perfect film in r²SCAN, the same here in r²SCAN, LAK and HSE06, and η here in r²SCAN", "rows": ["O 87 (Ga2, was Ga3) 1.85 -5.42 4.93 4.51 5.16 0.88", "O 111 (Ga3) 2.13 5.51 7.42 7.04 7.60 0.20", "Ga 29 (4 O, was 5 O) 2.14 12.0 14.3 14.4 14.8 0.64", "Ga 48 (4 O, was 5 O) 2.20 23.1 23.3 23.3 24.3 0.53", "O 157 (Ga3) 2.31 6.18 6.40 5.98 6.60 0.32", "Ga 16 (4 O, was 5 O) 2.37 -17.7 10.2 10.1 10.3 0.81", "O 150 (Ga2Zn2) 2.45 2.40 3.80 3.63 3.92 0.81", "O 142 (Ga3) 3.03 5.81 5.56 5.25 5.70 0.17", "O 105 (Ga3) 3.15 4.84 5.22 4.90 5.40 0.65", "O 168 (Ga3) 3.47 5.67 5.47 5.14 5.62 0.45", "O 155 (Ga3) 3.56 5.87 5.35 5.07 5.50 0.54", "Ga 41 (5 O, was 4 O) 3.61 -15.7 -15.4 -15.4 -15.9 0.90", "O 162 (Ga3) 3.62 5.56 5.76 5.45 5.93 0.59", "O 91 (Ga2Zn) 3.67 5.28 5.60 5.30 5.73 0.70", "O 159 (Ga3) 3.76 5.14 5.36 5.10 5.49 0.63", "O 98 (Ga3) 3.90 6.11 5.85 5.50 6.05 0.76", "O 113 (Ga3) 3.94 5.64 5.33 5.03 5.48 0.81", "Zn 69 (5 O) 3.99 27.8 33.3 33.9 33.4 0.43"]}, "run_times": ["r²SCAN ground state, with core levels and field gradients, in VASP, 2 runs (173 to 174 atoms): 551 to 584 s each on 16 vCPUs (Intel Xeon).", "LAK ground state, with core levels and field gradients, in VASP (173 atoms): 770 s on 16 vCPUs (AMD EPYC).", "HSE06 ground state, with core levels and field gradients, in VASP (173 atoms): 3,353 s on 16 vCPUs (AMD EPYC)."]}